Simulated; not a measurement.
{"material": "amorphous Sb₃₃Ge₃₁Te₃₆", "nominal_atomic_percent": {"Ge": 31.0, "Sb": 33.0, "Te": 36.0}, "how_its_cells_were_made": "A learned potential (a NEP) cooled 6 melts of about 100 atoms (starting temperature 1200 K) at 0.7 to 2.1 K/ps, under 0.3 GPa, and another, PET-MAD, annealed them. VASP, in r²SCAN+rVV10 without spin, then relaxed each glass's atoms and volume at 0 K. The melts were cooled under a load, which was chosen to bring six trial glasses near their measured densities. So fast a quench leaves more disorder than a real glass has, and the composition may really crystallise or unmix.", "cell": "Number 5 of 6. One cell's values scatter about the glass's.", "atoms_in_the_cell": {"Ge": 30, "Sb": 32, "Te": 35}, "structure": {"method": "A learned potential's quench, last relaxed in r²SCAN+rVV10 by our DFT code.", "cubic_cell_side_angstrom": 14.473, "positions_angstrom": {"Ge": [[3.71, 9.77, 1.44], [4.84, 0.62, 4.66], [7.41, 1.8, 9.85], [3.45, 6.34, 12.15], [10.81, 9.41, 6.7], [13.75, 1.78, 11.37], [0.56, 13.46, 9.45], [1.72, 1.08, 8.54], [3.42, 14.45, 11.41], [7.24, 5.26, 12.29], [0.59, 8.02, 2.56], [9.26, 6.12, 13.58], [12.92, 12.62, 8.5], [14.02, 8.68, 8.24], [5.92, 9.14, 12.1], [6.61, 11.66, 4.71], [9.88, 2.17, 12.77], [11.73, 11.37, 10.25], [7.97, 9.78, 3.93], [4.17, 6.02, 1.89], [0.83, 13.63, 13.8], [11.73, 12.81, 12.21], [4.11, 12.53, 10.01], [2.28, 4.59, 1.05], [13.97, 13.83, 11.72], [9.58, 8.39, 0.02], [11.91, 11.44, 14.32], [3.07, 5.44, 8.54], [9.75, 14.29, 12.04], [3.36, 0.05, 6.71]], "Sb": [[12.3, 8.78, 14.22], [7.39, 8.41, 1.7], [5.01, 10.98, 6.71], [1.87, 2.58, 10.87], [12.73, 4.79, 1.92], [1.39, 1.73, 0.1], [1.86, 9.0, 4.7], [5.56, 13.16, 2.77], [7.54, 5.04, 7.69], [5.58, 6.41, 6.06], [1.33, 9.03, 0.08], [5.74, 2.81, 7.92], [11.94, 5.9, 4.51], [2.32, 12.08, 6.2], [8.37, 4.02, 5.11], [7.61, 13.59, 13.51], [3.74, 2.6, 3.21], [11.51, 0.09, 7.33], [0.06, 2.7, 7.15], [5.95, 0.87, 11.95], [12.57, 2.03, 2.98], [4.1, 0.99, 0.84], [8.93, 12.83, 5.64], [9.27, 6.31, 3.46], [1.99, 11.24, 8.99], [10.18, 8.07, 10.5], [4.41, 8.19, 3.52], [12.34, 3.05, 13.34], [5.77, 2.94, 13.95], [10.42, 10.87, 4.02], [7.3, 1.25, 5.59], [8.23, 1.66, 0.44]], "Te": [[4.68, 4.25, 10.31], [12.41, 2.27, 9.1], [4.17, 7.8, 8.14], [5.97, 4.33, 2.81], [5.52, 13.54, 7.93], [13.1, 9.38, 11.2], [11.0, 3.46, 5.87], [3.08, 12.47, 13.16], [7.32, 7.18, 10.31], [5.28, 6.79, 14.1], [3.33, 4.18, 6.28], [11.44, 5.92, 12.16], [6.02, 10.61, 0.43], [14.17, 12.05, 1.12], [2.96, 12.01, 2.66], [9.87, 12.08, 1.4], [12.51, 8.52, 2.79], [11.7, 7.16, 7.88], [6.34, 11.43, 10.77], [8.07, 8.17, 6.02], [0.81, 1.19, 2.82], [9.02, 9.97, 12.52], [11.94, 0.75, 0.5], [1.19, 6.2, 13.63], [13.23, 10.85, 6.59], [9.6, 10.6, 8.82], [9.05, 3.66, 10.75], [0.88, 5.39, 3.16], [13.92, 0.16, 5.76], [9.71, 4.55, 1.21], [0.7, 4.99, 9.55], [8.86, 0.16, 3.42], [0.65, 7.07, 6.27], [3.15, 8.88, 11.51], [9.04, 14.24, 9.52]]}}, "density": {"method": "The volume that VASP's r²SCAN+rVV10 gave after the learned potential's quench.", "known_error": "It was about 4% under the measured density in 32 chalcogenide glasses and films.", "g_per_cm3": 5.77}, "thermal_conductivity": {"method": "Calculated by the harmonic theory of Allen and Feldman, in r²SCAN+rVV10 without spin, by our plane-wave PAW DFT code. That relaxed the cell's atoms again at its volume, to 0.003 eV/Å, and found its force constants by perturbation theory, at 300 eV and Γ. They were interpolated to 4×4×4 wavevectors. The long-ranged forces of the Born charges are left out in this cell, where the filled and empty levels at that k-point, which may be a defect's, lie within 0.5 eV, and the levels there are smeared by 0.05 eV. A mode's diffusivity sums its couplings to the others by the heat flux, and we gave that sum's delta function a Gaussian's standard deviation of 0.33 meV, which is four spacings of the lower half of the modes. The modes have Bose–Einstein statistics, and the structure is frozen at every temperature. Anharmonicity, the long free paths of sound waves, any electrons' heat and a film's interfaces are left out.", "known_error": "It usually reads low, and it failed its check on changes. For about 35 chalcogenide glasses and films at room temperature, it gave a median of about 0.75 of the measured value, and 0.6 to 1.15 for eight in ten. Most bulk selenides read about 0.7, as did Ge₂Sb₂Te₅, the best-measured film, while one laboratory's films and two Te-rich glasses mostly read high. It followed the changes among bulk Ge–Ga–Se glasses, but among like tellurides it did worse than assuming none. Other temperatures are unchecked, and many such glasses soften or crystallise below 600 K.", "at_300_k_w_per_m_k": 0.156, "along_x_y_and_z_at_300_k_w_per_m_k": [0.156, 0.154, 0.158], "by_temperature_w_per_m_k": {"100 K": 0.145, "150 K": 0.152, "200 K": 0.154, "250 K": 0.155, "300 K": 0.156, "400 K": 0.156, "500 K": 0.157, "600 K": 0.157}}, "notes_on_the_results": {"remarks": ["1 of the 6 melts showed Bragg peaks at first, and ended amorphous only when cooled again, faster."]}, "run_times": ["r²SCAN+rVV10 relaxation, perturbation theory and Allen–Feldman sums in our DFT code (97 atoms): 950 s on 16 vCPUs (AMD EPYC)."]}